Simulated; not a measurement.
{"formula": "Sr2PdIrO6", "space_group": "C2/m", "property": "Bader charges", "method": {"name": "r²SCAN, with Bader's analysis of the density", "program": "our DFT code", "known_error": "In our tests on over 100 crystals, our DFT code's and VASP's mean charges of an element differed by 0.01 e in the median, and by about 0.3 e at most, in perchlorates, where our DFT code's match a calculation with all the electrons."}, "notes": ["A Bader charge is not an oxidation state: in a salt it's usually smaller, and in an alloy it also counts how the atoms share the space.", "Our own script averages the atoms' charges, and gives any maximum of the density on a bond between two like atoms of a non-metal or metalloid to those atoms.", "The values leave out spin–orbit coupling.", "The remaining notes are on the crystal's structure and ground state.", "With spin–orbit coupling a gap in r²SCAN is usually too narrow, so it needn't be nearer the real one than the gap without.", "The magnetic orders were compared without spin–orbit coupling, which is strong on Ir, and can change which is lowest.", "r²SCAN can choose the wrong magnetic order, or give one to a crystal that really has none."], "caution": "The crystal's structure or ground state is in some doubt; see the notes after the results.", "values": {"mean_charges_e": {"Sr": 1.62, "Pd": 0.91, "Ir": 2.22, "O": -1.06}, "mean_basin_volumes_Å3": {"Sr": 16.0, "Pd": 16.5, "Ir": 10.8, "O": 12.6}}, "structure": {"cell": {"a": 10.557, "b": 5.388, "c": 5.042, "beta": 109.39}, "sites": [["Sr", "4i", 0.2284, 0, 0.7118], ["Pd", "2a", 0, 0, 0], ["Ir", "2d", 0, 0.5, 0.5], ["O", "4i", 0.326, 0, 0.2273], ["O", "8j", 0.0723, 0.2485, 0.3083]], "relaxed_in": "r²SCAN", "starting_structure": "a calculated one from the Alexandria database"}, "ground_state": {"method": "r²SCAN", "program": "our DFT code", "energy_above_hull_meV_per_atom": 29, "magnetic_order": "antiferromagnetic"}, "notes_on_the_results": {"notes": ["The remaining notes are on the crystal's structure and ground state.", "Without a U, the gap in r²SCAN of a compound with moments on an open d shell can be several times too narrow."]}, "run_times": {"this_property": ["Our DFT code, r²SCAN single point with Bader charges (20 atoms, 375 k-points, spin-polarised): 82 s on 16 vCPUs (AMD EPYC)."]}}